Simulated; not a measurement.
{"formula": "Hf3Co2Zn", "space_group": "P4/mmm", "property": "electric field gradients and quadrupole couplings", "method": {"name": "r²SCAN", "program": "dft", "known_error": "In our tests on 74 crystals, none a known magnet or with a U, 83 quadrupole couplings lay typically 10% from the measured ones, but small ones can be far off, and in four salts with nearly degenerate d orbitals Fe's Mössbauer splittings were mostly 1.6 to 3 times too large."}, "notes": ["The gradients are for atoms at rest. Vzz is the tensor's principal value of largest size. A coupling is the size of eQVzz/h, for the isotope's tabulated quadrupole moment Q (Stone, IAEA, INDC(NDS)-0833, 2021). A site's number counts its element's sites in the structure's order.", "Spin–orbit coupling is left out, which can move the gradients at and beside Hf. In our tests it moved some heavy elements' by next to nothing, and Bi's in Bi₂Se₃ by over half.", "The gradients are those of the magnetic state, whose order, uneven filling of the orbitals or slight distortion can give a site a gradient or an asymmetry that the structure's symmetry forbids. Where it makes a site's atoms differ, the largest is given. An NQR line leaves out the hyperfine field of that order, which would split it.", "The remaining notes are on the crystal's structure and ground state.", "r²SCAN puts the magnetic metals Cr, Fe and Co too low in energy beside many of their compounds, so one that has been made can seem unstable, most of all where that element is among its competing phases.", "r²SCAN can give a metal moments that are too large, or that the real one lacks, and can choose the wrong order."], "caution": "Some of these results are doubtful; see the notes after them.", "values": {"sites": {"Hf1": {"Vzz_1e21_V_per_m2": -3.66, "asymmetry": 0.0, "isotope": "177Hf", "quadrupole_coupling_size_MHz": 298, "highest_NQR_line_MHz": 63.9}, "Hf2": {"Vzz_1e21_V_per_m2": 2.72, "asymmetry": 0.0, "isotope": "177Hf", "quadrupole_coupling_size_MHz": 222, "highest_NQR_line_MHz": 47.5}, "Co": {"Vzz_1e21_V_per_m2": -0.55, "asymmetry": 0.0, "Vzz_axis": "along c", "isotope": "59Co", "quadrupole_coupling_size_MHz": 5.55, "highest_NQR_line_MHz": 1.19}, "Zn": {"Vzz_1e21_V_per_m2": 0.85, "asymmetry": 0.0, "isotope": "67Zn", "quadrupole_coupling_size_MHz": 2.52, "highest_NQR_line_MHz": 0.755}}}, "structure": {"cell": {"a": 3.183, "c": 9.786}, "sites": [["Hf", "1a", 0, 0, 0], ["Hf", "2g", 0, 0, 0.3233], ["Co", "2h", 0.5, 0.5, 0.1644], ["Zn", "1d", 0.5, 0.5, 0.5]], "relaxed_in": "r²SCAN", "starting_structure": "a calculated one from the Alexandria database"}, "ground_state": {"method": "r²SCAN", "program": "dft", "energy_above_hull_meV_per_atom": 15, "magnetic_order": "antiferromagnetic"}, "notes_on_the_results": {"notes": ["At Co, a coarser mesh of k-points changes the gradient by 7%.", "By Löwdin's projections, Co's d orbitals hold 7.75 electrons, and dxy + dx²−y² − (dxz + dyz)/2 − dz² is −0.01, with z along the axis of Vzz. These counts move charge from anions to cations, so they compare only between sites with like neighbours, and to about 0.03 electron. A positive imbalance makes Vzz more positive, but uneven p orbitals, which aren't counted, often outweigh it.", "At Hf1, Hf2 and Zn, a coarser mesh of k-points may change the gradient by up to a quarter, or by 0.04 × 10²¹ V/m² where it is small."]}, "run_times": {"this_property": ["r²SCAN single point with electric field gradients, 2 runs (12 atoms, spin-polarised): 25 s (484 k-points) and 50 s (968 k-points) on 16 vCPUs (AMD EPYC).", "r²SCAN single point (12 atoms, 484 k-points, spin-polarised): 26 s on 16 vCPUs (AMD EPYC).", "Together these used 27 vCPU-minutes."]}}